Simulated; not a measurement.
{"formula": "La3Au4Zn2", "space_group": "Amm2", "property": "relaxed structure and formation energy", "method": {"name": "r²SCAN", "program": "our DFT code", "known_error": "On alloys and other crystals with few anions or none in our tests, it missed measured formation enthalpies by 0.05 eV per atom and volumes by 1.5% on average. Its competing phases and elements may have used any of our builds. Put on one zero, their energies agreed within 0.13 meV per atom in nine of ten, but about one magnetic run in fifty ended in another state."}, "notes": ["A learned potential took the relaxation's first steps, and DFT finished it. No distortion of lower symmetry was looked for, except any that an order of spins or orbitals brings, so the crystal may be unstable against one.", "The values with spin–orbit coupling rest on a further run, with no atom moved. All the others leave it out. In our tests on six compounds, our DFT code and VASP differed by 0.01 eV per atom on average in the coupling's effect on the formation energy.", "The hull is built from a list of measured and predicted phases of these elements, in the same method. Most of those were relaxed by a learned potential and then loosely by DFT, which in a few left the potential's cell as it was.", "In our tests the cohesive energies of 22 transition metals missed by 0.4 eV per atom on average, and a compound carries its elements' errors in proportion.", "The states at the Fermi level are averaged over about 0.1 eV.", "A label such as La1 counts that element's sites, in the structure's order.", "The formation energy is relative to double hcp La, fcc Au and hcp Zn."], "values": {"formation_energy_eV_per_atom": -0.762, "energy_above_hull_meV_per_atom": 36, "cohesive_energy_eV_per_atom": 3.92, "band_gap_eV": 0.0, "states_at_fermi_level_per_eV_per_atom": 0.64, "unenhanced_sommerfeld_coefficient_mJ_per_K2_per_mol_of_atoms": 1.51, "density_g_per_cm3": 10.54, "volume_Å3_per_atom": 23.38, "magnetic_order": "none", "formation_energy_with_spin_orbit_eV_per_atom": -0.782, "band_gap_with_spin_orbit_eV": 0.0, "states_at_fermi_level_with_spin_orbit_per_eV_per_atom": 0.63, "dimensions_of_bonding": 3, "is_polar": true, "nearest_neighbours_Å": {"Au–Zn": 2.7, "La–Au": 3.04, "Au–Au": 3.05}, "neighbours": {"La1": "7 Au (1 at 3.04, 4 at 3.13 and 2 at 3.27 Å), 4 Zn at 3.45 Å and 6 La (2 at 3.94, 2 at 4.03 and 2 at 4.14 Å)", "La2": "7 Au at 3.06 to 3.26 Å, 4 Zn (2 at 3.41 and 2 at 3.46 Å) and 6 La at 3.94 to 4.26 Å", "Au1": "4 Zn at 2.70 Å, 3 La (1 at 3.04 and 2 at 3.15 Å) and 2 Au at 3.09 Å", "Au2": "4 Au (2 at 3.05 and 2 at 3.09 Å) and 6 La (4 at 3.26 and 2 at 3.27 Å)", "Au3": "2 Zn at 2.84 and 2.95 Å, 1 Au at 3.05 Å and 6 La (2 at 3.06, 2 at 3.13 and 2 at 3.17 Å)", "Zn": "4 Au (2 at 2.70, 1 at 2.84 and 1 at 2.95 Å), 1 Zn at 3.25 Å and 6 La (2 at 3.41, 2 at 3.45 and 2 at 3.46 Å)"}, "lowest_mixture_of_other_formulas": [{"formula": "La2Au3Zn", "space_group": "Fmmm", "share_of_atoms": 0.667, "formation_energy_eV_per_atom": -0.825, "structure_is_from": "OQMD"}, {"formula": "LaAuZn", "space_group": "Pnma", "share_of_atoms": 0.333, "formation_energy_eV_per_atom": -0.725, "structure_is_by_analogy": true}], "energy_above_that_mixture_meV_per_atom": 29}, "structure": {"cell": {"a": 4.029, "b": 13.108, "c": 7.968}, "sites": [["La", "2a", 0, 0, 0], ["La", "4d", 0, 0.1924, 0.3803], ["Au", "2a", 0, 0, 0.6181], ["Au", "2b", 0.5, 0, 0.3237], ["Au", "4e", 0.5, 0.1768, 0.074], ["Zn", "4e", 0.5, 0.1238, 0.714]], "relaxed_in": "r²SCAN", "before_relaxation": {"source": "a guess, made by putting other elements into another crystal's structure, and relaxing or resizing it with learned potentials", "space_group": "Amm2", "cell": {"a": 4.089, "b": 13.013, "c": 7.915}, "sites": [["La", "2a", 0, 0, 0], ["La", "4d", 0, 0.1958, 0.3812], ["Au", "2a", 0, 0, 0.6134], ["Au", "2b", 0.5, 0, 0.3253], ["Au", "4e", 0.5, 0.1755, 0.0786], ["Zn", "4e", 0.5, 0.1235, 0.7141]]}}, "notes_on_the_results": {"notes": ["The crystal lies 36 meV per atom above another structure of this formula, one from OQMD in space group C2/m. That structure has a formation energy of −0.798 eV per atom and 23.6 Å³ per atom, and is listed with 9 atoms in its primitive cell. On its own mesh of k-points, that structure's gap is zero in r²SCAN.", "The relaxed crystal is itself among the listed phases, one built by analogy with a form of Y₃Au₄Zn₂.", "No lower state came from starting with parallel or opposed spins."]}, "run_times": {"relaxation_and_ground_state": ["The learned potential PET-MAD, first guess at the structure, which DFT may not use (9 atoms): 16 s on 4 vCPUs (Intel Xeon).", "Our DFT code, r²SCAN single point, 10 runs (9 atoms): from 10 s (150 k-points, light settings) to 37 s (420 k-points) on 4 vCPUs, summing to 3.8 min.", "Our DFT code, r²SCAN single point, 4 runs (18 atoms, spin-polarised, light settings): from 16 s to 28 s (both of those: 90 k-points) on 16 vCPUs (AMD EPYC), summing to 86 s.", "Our DFT code, r²SCAN relaxation (9 atoms, 180 k-points, 5 steps): 16 s on 16 vCPUs (AMD EPYC).", "Our DFT code, r²SCAN single point with band energies (9 atoms, 224 k-points, bands at 176 k-points): 63 s on 16 vCPUs (Intel Xeon).", "Our DFT code, r²SCAN single point with density of states (9 atoms, 96 k-points, 768-point k-mesh for the density of states): 15 s on 16 vCPUs (AMD EPYC).", "Our DFT code, r²SCAN+SOC single point with density of states (9 atoms, 96 k-points, 768-point k-mesh for the density of states): 41 s on 16 vCPUs (AMD EPYC).", "Together these used 75 vCPU-minutes."]}}